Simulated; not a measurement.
{"formula": "BaFe2F8", "space_group": "C2", "property": "altermagnetism and spin splitting", "method": {"name": "r²SCAN+U (U = 2.5 eV on Fe)", "program": "dft", "known_error": "Its classing of a given order agreed with a second analysis for all 137 antiferromagnets in our tests, and r²SCAN overstated the largest splitting by 40% in the one metal that we set against photoemission (Yang et al., arXiv:2405.12575)."}, "notes": ["These values belong to the calculated collinear order, which may well not be the real one, and another order would have others.", "A mean splitting is over a k-mesh with points where symmetry allows no splitting, which in our tests made it typically 5% too low, and can hide most of a small one.", "The remaining notes are on the crystal's structure and ground state.", "In our tests on five chlorides and bromides, the gap in r²SCAN with a U was up to 1.5 eV too narrow. We have tested no fluoride, whose gap may be several eV too narrow.", "r²SCAN+U can choose the wrong magnetic order, or give one to a crystal that really has none."], "caution": "Some of these results are doubtful; see the notes after them.", "values": {"is_altermagnet": true, "largest_spin_moment_within_a_sphere_μB": 4.03, "wave_type": "d", "mean_splitting_in_the_top_1_eV_of_filled_states_eV": 0.036, "mean_splitting_in_the_bottom_1_eV_of_empty_states_eV": 0.019, "largest_splitting_in_those_filled_states_eV": 0.153, "is_clearly_below_other_sorts_of_order": false, "best_other_order_less_best_altermagnet_meV_per_magnetic_atom": 0.4}, "structure": {"cell": {"a": 13.879, "b": 4.686, "c": 4.757, "beta": 98.74}, "sites": [["Ba", "2a", 0, 0, 0], ["Fe", "4c", 0.1948, 0.6517, 0.7176], ["F", "4c", 0.0909, 0.4765, 0.8725], ["F", "4c", 0.099, 0.8903, 0.5159], ["F", "4c", 0.2017, 0.3788, 0.4191], ["F", "4c", 0.2039, 0.933, 0.0372]], "relaxed_in": "r²SCAN+U (U = 2.5 eV on Fe)", "starting_structure": "a guess, made by putting other elements into another crystal's structure, and relaxing or resizing it with learned potentials"}, "ground_state": {"method": "r²SCAN+U", "program": "dft", "energy_above_hull_meV_per_atom": 4, "magnetic_order": "antiferromagnetic"}, "notes_on_the_results": {"notes": ["In the calculated order, spins are opposed in all of the Fe–Fe pairs at 3.62 Å and in all at 3.72 Å. The real crystal's pattern can be another.", "It is an altermagnet, of d-wave type. No translation or inversion takes one spin's atoms to the other's, but a twofold rotation does. So the two spins' bands are split, with a sign that changes across two surfaces through Γ. Of the orders that were searched, the best that isn't an altermagnet lies within 0.5 meV per Fe of it, which is too close to rank. That compares the best order of each sort on the structure and k-points of the search's rougher runs, and so leaves out what each gains by relaxing. The two oppose about the same shares of the near pairs of spins, so a list of orders by those shares may show them as one. An order that alternates from cell to cell is no altermagnet. For each of the 5 distinct ways to double the cell, the one that is most like this order was also run, with no atom moved from this order's own relaxed structure. The lowest of those, which alternates across the (100) planes, lies within 0.5 meV per Fe of it, which is too close to rank. The energy that is given for the best other order counts the lowest of the doubled cells too.", "The splittings leave out spin–orbit coupling, and are between each band and the same band of the other spin at its k-point. The largest splitting found in the top 1 eV of the filled states is 0.15 eV, between −0.55 and −0.40 eV from the valence top, at a point near k = (0.67, 0.33, −0.21). Bands are paired in order of energy, which understates a splitting where they cross. Here k is in the reciprocal axes of the conventional cell."]}, "run_times": {"this_property": ["r²SCAN+U single point, 6 runs (spin-polarised): from 13 s to 20 s (both of those: 22 atoms, 60 k-points) on 16 vCPUs (AMD EPYC), summing to 96 s."]}}